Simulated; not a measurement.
{"formula": "Ba2MgO3", "space_group": "C2/c", "property": "lattice thermal conductivity", "of": {"temperature_K": 300}, "method": {"name": "the phonons' Boltzmann equation with three-phonon, four-phonon and isotope scattering, and wave-like tunnelling between branches, on forces from r²SCAN", "program": "The DFT code, phono3py 4.13 and FourPhonon 1.3, with our own scripts for the force constants", "known_error": "In our test of r²SCAN near 300 K on 44 crystals that are bonded in three dimensions, it lay typically 13% above single crystals' measured values and 50% above polycrystals', and one in ten was off by a factor of 2."}, "notes": ["The crystal is taken as perfectly ordered, and any mixing of its elements on one kind of site, as in a solid solution, would usually lower the conductivity, and greatly if their masses differ widely.", "The conductivity is a mean over directions, for the perfect lattice as it is at 0 K, whether or not that survives to this temperature.", "The force constants were fitted to the forces in 70 randomly displaced supercells, with Born charges found by perturbation theory with r²SCAN.", "The strongest bonds set the cubic forces' share, which says little of a loosely held atom.", "The carriers' medians are weighted by the heat that each mode carries, and that of the free path needn't be the product of the other two. These medians follow whichever modes still carry the heat, so more scattering can raise them.", "Branches are counted from the lowest at each wavevector.", "The phonons' mesh has 270 wavevectors, and a listed mode's share of the heat is that of all its equivalent wavevectors together. The modes nearest Γ also stand for the longer waves that the mesh misses, so their shares, and those of the lowest frequencies, depend on the mesh.", "Tunnelling between branches is in the conductivity, and is left out of the shares of the heat and of the medians.", "The grains' walls are taken to scatter every phonon. The values by axis within one grain have the bulk crystal's tunnelling.", "An element's sites are numbered in the order in which the structure lists them.", "Wavevectors q are in the reciprocal axes of the conventional cell.", "The remaining notes are on the crystal's structure and ground state.", "The gap in r²SCAN is typically 20 to 30% too narrow, by our tests."], "values": {"conductivity_W_per_m_K": 2.1, "conductivity_by_axis_W_per_m_K": {"a": 2.2, "b": 1.8, "c": 2.2}, "isotopically_pure_conductivity_W_per_m_K": 2.1, "conductivity_in_100_nm_grains_W_per_m_K": 1.6, "conductivity_by_axis_within_one_100_nm_grain_W_per_m_K": {"a": 1.7, "b": 1.4, "c": 1.8}, "frequency_below_which_heat_is_carried_in_100_nm_grains_cm-1": {"50%": 53, "90%": 332}, "percent_of_heat_by_the_lowest_three_branches_in_100_nm_grains": 48, "lattice_thermal_diffusivity_mm2_per_s": 1.0, "isochoric_heat_capacity_MJ_per_m3_K": 2.01, "heat_carriers": {"median_free_path_nm": 26, "median_speed_km_per_s": 2.5, "median_lifetime_ps": 7.9, "percent_of_heat_capacity_that_carries_half_the_heat": 0.55}, "frequency_below_which_heat_is_carried_cm-1": {"50%": 43, "90%": 296}, "percent_of_heat_by_frequency_cm-1": {"0 to 50": 57, "50 to 100": 22, "100 to 150": 4, "150 to 200": 2, "200 to 250": 2, "250 to 300": 3, "300 to 350": 3, "350 to 400": 2, "over 400": 4}, "percent_of_heat_by_branch": {"1": 18, "2": 25, "3": 16, "4": 4, "5": 11, "6": 1, "7 to 72": 26}, "modes_that_carry_the_most_heat": [{"branch": 3, "at": "q = (0, 1/5, 0)", "equivalent_wavevectors": 2, "frequency_cm-1": 30, "speed_km_per_s": 5.0, "lifetime_ps": 30, "percent_of_heat": 4.8}, {"branch": 3, "at": "q = (1/9, 0, 0)", "equivalent_wavevectors": 2, "frequency_cm-1": 28, "speed_km_per_s": 4.3, "lifetime_ps": 35, "percent_of_heat": 4.5}, {"branch": 2, "at": "q = (1/9, 0, 0)", "equivalent_wavevectors": 2, "frequency_cm-1": 18, "speed_km_per_s": 3.0, "lifetime_ps": 62, "percent_of_heat": 3.9}, {"branch": 1, "at": "q = (1/9, 1/5, 0)", "equivalent_wavevectors": 4, "frequency_cm-1": 22, "speed_km_per_s": 2.6, "lifetime_ps": 34, "percent_of_heat": 2.8}, {"branch": 3, "at": "q = (1/9, 1/5, 0)", "equivalent_wavevectors": 4, "frequency_cm-1": 37, "speed_km_per_s": 4.0, "lifetime_ps": 13, "percent_of_heat": 2.6}, {"branch": 5, "at": "q = (0, 1/5, 1/3)", "equivalent_wavevectors": 4, "frequency_cm-1": 53, "speed_km_per_s": 4.6, "lifetime_ps": 7.0, "percent_of_heat": 2.4}, {"branch": 2, "at": "q = (1/9, 1/5, 0)", "equivalent_wavevectors": 4, "frequency_cm-1": 24, "speed_km_per_s": 2.7, "lifetime_ps": 27, "percent_of_heat": 2.4}, {"branch": 2, "at": "q = (0, 1/5, 1/3)", "equivalent_wavevectors": 4, "frequency_cm-1": 29, "speed_km_per_s": 2.7, "lifetime_ps": 16, "percent_of_heat": 1.9}], "heat_capacity_weighted_anharmonic_linewidth_percent_of_frequency": 3.8, "cubic_forces_at_classical_thermal_displacements_percent_of_harmonic": 18, "four_phonon_percent_of_heat_carrying_phonons_scattering": 9, "tunnelling_percent_of_conductivity": 22}, "structure": {"cell": {"a": 5.905, "b": 11.415, "c": 12.616, "beta": 93}, "sites": [["Ba", "8f", 0.2358, 0.2054, 0.3496], ["Ba", "8f", 0.2417, 0.1064, 0.9247], ["Mg", "8f", 0.2342, 0.4992, 0.8342], ["O", "4e", 0, 0.002, 0.25], ["O", "4e", 0, 0.413, 0.25], ["O", "8f", 0.1758, 0.3319, 0.8677], ["O", "8f", 0.2214, 0.0973, 0.5368]], "relaxed_in": "r²SCAN", "starting_structure": "a calculated one from the Materials Project"}, "ground_state": {"method": "r²SCAN", "program": "dft", "energy_above_hull_meV_per_atom": 31, "magnetic_order": "none"}, "notes_on_the_results": {"notes": ["The conductivity would be 8% higher without four-phonon scattering, and unchanged in the relaxation-time approximation.", "Our own correction for the longest sound waves, which phono3py's mesh samples poorly, gives 13% of the conductivity.", "Tunnelling isn't calculated again for the mean values without four-phonon scattering, with one isotope of each element and in grains, but is held at 0.46 W/(m K).", "By the fitted force constants, the lowest optical mode at Γ is 54 cm⁻¹, moving the atoms mostly along a, with 85% of its kinetic energy on Ba (48% on Ba2 and 37% on Ba1); and the lowest mode of the waves that double the cell, at q = (0, 0, 1/2), is 34 cm⁻¹, moving the atoms mostly along b, with 83% of its kinetic energy on Ba (41% on Ba2 and 41% on Ba1) and 11% on O. Under 40 cm⁻¹ the fit can be off by tens of cm⁻¹, and can hide a weak instability.", "A separate calculation of its harmonic spectrum, by frozen waves, found no imaginary mode at its own wavevectors."]}, "run_times": {"this_property": ["Drawing of randomly displaced supercells: 3 s on 4 vCPUs (AMD EPYC).", "r²SCAN single point, 72 runs: from 9 s (72 atoms, 3 k-points) to 36 s (120 atoms, 6 k-points) on 16 vCPUs (AMD EPYC), summing to 20 min.", "r²SCAN single point, 2 runs (72 atoms, 2 k-points): 21 to 22 s each on 4 vCPUs (AMD EPYC).", "r²SCAN DFPT permittivity and Born charges with their ground state (24 atoms, 24 k-points, further k-points of its own for the field's response): 41 s on 16 vCPUs (AMD EPYC).", "phono3py and FourPhonon, phonon Boltzmann transport with three-phonon scattering and randomly sampled four-phonon processes, after a fit of force constants to given forces (24 atoms, 270 three-phonon q-points): 11 min on 16 vCPUs (Intel Xeon).", "Together these used 8.5 vCPU-hours."]}}